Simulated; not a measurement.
{"formula": "LaPdGa", "space_group": "Pnma", "property": "orbital make-up of the electronic states", "method": {"name": "r²SCAN, with Löwdin's projections of the states", "program": "our DFT code", "known_error": "In our tests on 61 crystals, our DFT code and VASP agreed within 0.05 eV on a centre and 1 point on a share nine times in ten, but another choice of orbitals often changes a share by 10 to 60% of itself, and typically moves a centre by 0.1 eV, or by 0.3 for an early metal's d and 0.7 for a metal's p."}, "notes": ["Our DFT code projects the states on free atoms' orbitals, made orthogonal by Löwdin's method, and our own script averages over energy, so counts and shares are approximate.", "A shell's centre is the mean energy of the middle 80% of its filled states, over all its element's atoms, and its marks are the means around their 10% and 90% points. Its count includes its share of the bonds, so a formally empty shell has one too.", "Energies are from the Fermi level, and states are counted down to −12 eV, or −17 for La 5d, Ga 4s and Ga 4p. A shell may have gaps between its marks, so its centre is a mean and needn't be a level. Weight in a distant band can pull a mark far out, and the centre too.", "Densities of states are of both spins, and are converged to about 5%, except beside narrow peaks and in dips. Those at the Fermi level are averaged over about 0.1 eV, so beside a steep edge they take in its tail.", "The rest of the states lies in shells that aren't named, such as most elements' outer s, or in no orbital, as between the atoms. Most metals' empty p shells aren't projected on, so their neighbours' counts and shares take in part of that weight.", "The d shell of La is wide enough to take in part of the neighbours' states, so its weight in the filled states and at the Fermi level can be too high.", "The f shell of La is empty in the free atom, so its count is mixed in from other states, and its weight in the filled states and at the Fermi level depends much on the projection."], "caution": "The crystal's structure or ground state is in some doubt; see the notes after the results.", "values": {"filled_shells": {"La 5d": {"electrons_per_atom": 2.1, "centre_eV": -2.51, "lower_mark_eV": -6.1, "upper_mark_eV": -0.5}, "La 4f": {"electrons_per_atom": 0.2, "centre_eV": -1.94, "lower_mark_eV": -4.4, "upper_mark_eV": -0.3}, "Pd 4d": {"electrons_per_atom": 9.2, "centre_eV": -3.54, "lower_mark_eV": -4.4, "upper_mark_eV": -2.6}, "Ga 4s": {"electrons_per_atom": 1.2, "centre_eV": -6.41, "lower_mark_eV": -7.6, "upper_mark_eV": -2.1}, "Ga 4p": {"electrons_per_atom": 2.0, "centre_eV": -2.29, "lower_mark_eV": -4.4, "upper_mark_eV": -0.5}}, "states_at_the_fermi_level_per_eV_per_atom": 0.45, "mean_states_per_eV_per_atom_in_ranges_from_the_fermi_level": {"−1.5 to 0 eV": 0.52, "−0.3 to 0 eV": 0.31, "0 to 0.3 eV": 0.72, "0 to 1.5 eV": 0.74}, "shares_at_the_fermi_level_percent": {"La 5d": 41, "Ga 4p": 32, "Pd 4d": 9, "La 4f": 6, "Ga 4s": 3, "the rest": 10}, "states_at_the_fermi_level_per_eV_per_atom_of_its_element": {"La 5d": 0.56, "La 4f": 0.078, "Pd 4d": 0.12, "Ga 4s": 0.039, "Ga 4p": 0.43}}, "structure": {"cell": {"a": 7.289, "b": 4.642, "c": 7.707}, "sites": [["La", "4c", 0.0319, 0.25, 0.192], ["Pd", "4c", 0.2903, 0.25, 0.9023], ["Ga", "4c", 0.1638, 0.25, 0.5772]], "relaxed_in": "r²SCAN", "starting_structure": "a calculated one from the Open Quantum Materials Database"}, "ground_state": {"method": "r²SCAN", "program": "our DFT code", "energy_above_hull_meV_per_atom": 0, "magnetic_order": "none"}, "notes_on_the_results": {"notes": ["Within 1.5 eV of the Fermi level the density of states, per eV and atom and averaged over about 0.1 eV, is highest (0.96) at +1.15 eV. Within 1.5 eV of the Fermi level it is lowest (0.28) at −0.15 eV.", "The remaining notes are on the crystal's structure and ground state.", "Only estimates put some other structures of this formula higher, so one may still be lower. They rest partly on a stored DFT result in ABINIT's r²SCAN, shifted by a fit to the scale of our DFT code's r²SCAN, and partly on a structure that a learned potential relaxed, and DFT didn't."]}, "run_times": {"this_property": ["Our DFT code, r²SCAN single point with density of states (12 atoms, 200 k-points, 1,134-point k-mesh for the density of states): 33 s on 16 vCPUs (AMD EPYC)."]}}